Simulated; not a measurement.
{"formula": "LiV2Se4", "space_group": "C2/m", "property": "Bader charges", "method": {"name": "r²SCAN, with Bader's analysis of the density", "program": "our DFT code", "known_error": "In our tests on over 100 crystals, our DFT code's and VASP's mean charges of an element differed by 0.01 e in the median, and by about 0.3 e at most, in perchlorates, where our DFT code's match a calculation with all the electrons."}, "notes": ["Sites are numbered by element in the order of the structure's list, and are given only where an element's atoms differ by 0.05 e or more.", "A Bader charge is not an oxidation state: in a salt it's usually smaller, and in an alloy it also counts how the atoms share the space.", "Our own script averages the atoms' charges, and gives any maximum of the density on a bond between two like atoms of a non-metal or metalloid to those atoms.", "Electrons between the atoms, as in an electride, count as an atom's unless the density has a maximum there.", "The remaining notes are on the crystal's structure and ground state.", "Without a U, r²SCAN can turn an insulating sulfide or selenide with moments into a metal, as r²SCAN did GaV₄S₈ in our tests, though most such metals had no gap in HSE06 either.", "r²SCAN can give a metal moments that are too large, or that the real one lacks, and can choose the wrong order."], "caution": "The crystal's structure or ground state is in some doubt; see the notes after the results.", "structure": {"cell": {"a": 14.088, "b": 3.509, "c": 6.229, "beta": 112.93}, "sites": [["Li", "2a", 0, 0, 0], ["V", "4i", 0.2497, 0, 0.2699], ["Se", "4i", 0.1439, 0, 0.8262], ["Se", "4i", 0.3718, 0, 0.6869]], "relaxed_in": "r²SCAN", "starting_structure": "a calculated one from the Alexandria database"}, "values": {"mean_charges_e": {"Li": 0.9, "V": 1.4, "Se": -0.93}, "charges_of_unlike_sites_e": {"Se1": -0.87, "Se2": -0.98}, "mean_basin_volumes_Å3": {"Li": 3.7, "V": 10.1, "Se": 29.5}}, "ground_state": {"method": "r²SCAN", "program": "our DFT code", "energy_above_hull_meV_per_atom": 28, "magnetic_order": "ferromagnetic"}, "notes_on_the_results": {"notes": ["The remaining notes are on the crystal's structure and ground state.", "The crystal lies 28 meV per atom above another structure of this formula, one built by analogy with a form of LiTi₂S₄, in space group C2/m too but with its atoms arranged differently."]}, "run_times": {"this_property": ["Our DFT code, r²SCAN single point with Bader charges (7 atoms, 768 k-points, spin-polarised): 63 s on 16 vCPUs (Intel Xeon)."]}}